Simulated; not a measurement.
{"subject": "Diffusion of Cl in place of N, with one N vacancy, along the (10-11) twin boundary of TaN (WC type)", "series": ["Vacancies, alone or with a guest, diffusing along the (10-11) twin boundary of TaN (WC type), in which the moving element changes", "Diffusion of Cl in place of N, with one N vacancy, along grain boundaries of TaN (WC type), in which the boundary changes"], "method": "Plane-wave PAW r²SCAN, at a cutoff of 510 eV, with no spin–orbit coupling, zero-point energy, tunnelling or entropy. The periodic cell has 256 sites and one defect, 9.7 Å from its images. Its size is fixed, as are the atoms at its second boundary, 15.5 Å away. The perfect crystal's cell has 128 sites, and meshes that are about as dense. A learned potential proposed the defect's forms and the hops between them, some of several atoms at once, within about 4.5 Å of the boundary. An optimiser of ours then relaxed on r²SCAN's forces the forms that might be lowest, and the forms and saddles of the lowest routes, aiming at 0.03 eV/Å, on 4 k-points and with a Gaussian smearing of 0.25 eV. Those runs had no spin. Hops in which atoms pass from site to site in a ring round the cell were left out. Each relaxed hop was traced from end to end, in steps that move no atom by more than about 1 Å, so a short one may have no points but its ends and its top. No frequencies were calculated. Each energy is a single point on 21 k-points, with a search for lower electronic states, extrapolated from a smearing of 0.15 eV. There the program solves a few k-points and interpolates to the rest, and the search's trials take a coarser mesh. The other methods are such single points on r²SCAN's deciding structures, on 21 k-points, scaled to their own volume of TaN: PBEsol (480 eV, lengths × 0.9954) and RPBE (480 eV, lengths × 1.0098). Lengths, charges and moments are r²SCAN's. A route is a chain of hops that carries Cl on without end, at least partly along the named direction, and its migration barrier is its highest point over that defect's lowest form. A guest and its vacancy or extra atom travel together, within about half the cell's width, so routes on which they part are left out. Of the host's atoms only N was sent from site to site, so forms and routes with antisites weren't sought, though any that turned up count. They could raise or lower the barrier. Each migration barrier counts from the lowest state in its own cell, so where the boundary binds the mover it can have a higher one than the crystal and still carry more.", "known_errors": "In random cases without a gap, a second search, twice as hard and on another potential, changed the easiest direction's value by 0.03 eV on average (2% of the mean value), and by over 0.1 eV in 4 of 32, and the other direction's by 0.02 eV on average (1% of the mean value), and by over 0.1 eV in 3 of 32. In tests, mostly of metals' grain boundaries, a new search in a cell of about twice the area changed the easiest direction's value by 0.15 eV on average (8% of the mean value), and by over 0.1 eV in 7 of 12, and the other direction's by 0.13 eV on average (6% of the mean value), and by over 0.1 eV in 3 of 11. One ordered boundary or interface at 0 K isn't a real one, which is more disordered and has many routes.", "lab_check": "Too few measurements could be compared to pass or fail our migration barriers in conducting compounds. The mean error of r²SCAN was 1.56 eV for 3 loosely measured activation energies of guests in films of TiN (205% of their size, with all of ours too high). Such measurements disagree widely, and a film may have open gaps between its grains.", "clean_boundary": {"method": "r²SCAN", "crystal": "WC type", "disorientation_deg": 82.79, "energy_J_m2": 1.628, "excess_volume_A": 0.28, "work_of_separation_J_m2": 4.86, "roomiest_hole_radius_A": 2.07, "roomiest_hole_radius_in_the_bulk_A": 1.84, "repeat_in_coincidence_cells": 1, "found_by": "A search of 859 trials on interatomic potentials, ranked by the learned PET-MAD, varied the grains' slide, the boundary's number of atoms and its repeat, at the crystal's composition. r²SCAN relaxed the lowest candidates, and this is the lowest of those that ended soundly, or the simplest that ties with it."}, "doubts": ["Some of these results are doubtful; see the notes after them."], "in_the_perfect_crystal": [{"defect": "Cl in place of N, with one N vacancy", "searched": {"PET-MAD": {"starts": 41, "forms": 16, "paths": 82}, "r²SCAN": {"forms": 8, "paths": 3, "further_tops_looked_at": 2}}, "forms": [{"form": "A", "Cl": {"neighbours_A": {"Ta": [2.33, 2.33, 2.34, 2.36, 2.36, 2.36]}, "next_atom_beyond_those_A": 2.95, "Voronoi_volume_A3": 12.2, "from_the_nearest_N_site_A": 0.05, "Bader_charge_e": -1.08, "moment_muB": 0.01}, "emptiest_N_site_before_it_was_emptied": {"neighbours_A": {"Ta": [2.23, 2.23, 2.23, 2.23, 2.23, 2.23]}, "next_atom_beyond_those_A": 2.88, "Voronoi_volume_A3": 10.8}, "nearest_atom_to_that_site_now_A": 2.24, "Cl_to_that_A": 2.84, "over_the_lowest_form_eV": {"r²SCAN": 0.0}}, {"form": "B", "Cl": {"neighbours_A": {"Ta": [2.33, 2.33, 2.34, 2.34, 2.35, 2.35]}, "next_atom_beyond_those_A": 2.91, "Voronoi_volume_A3": 12.3, "from_the_nearest_N_site_A": 0.05, "Bader_charge_e": -1.08, "moment_muB": 0.02}, "emptiest_N_site_before_it_was_emptied": {"neighbours_A": {"Ta": [2.23, 2.23, 2.23, 2.23, 2.23, 2.23]}, "next_atom_beyond_those_A": 2.88, "Voronoi_volume_A3": 10.8}, "nearest_atom_to_that_site_now_A": 2.23, "Cl_to_that_A": 2.89, "over_the_lowest_form_eV": {"r²SCAN": 0.29}}, {"form": "C", "Cl": {"neighbours_A": {"Ta": [2.34, 2.34, 2.34, 2.34, 2.34, 2.34], "N": [2.91, 2.91, 2.95, 2.95, 2.95, 2.95, 2.95, 2.95]}, "next_atom_beyond_those_A": 3.68, "Voronoi_volume_A3": 12.0, "from_the_nearest_N_site_A": 0.0, "Bader_charge_e": -1.06, "moment_muB": 0.0}, "emptiest_N_site_before_it_was_emptied": {"neighbours_A": {"Ta": [2.23, 2.23, 2.23, 2.23, 2.23, 2.23]}, "next_atom_beyond_those_A": 2.88, "Voronoi_volume_A3": 10.8}, "nearest_atom_to_that_site_now_A": 2.23, "Cl_to_that_A": 5.09, "over_the_lowest_form_eV": {"r²SCAN": 0.55}}, {"form": "D", "Cl": {"neighbours_A": {"Ta": [2.21, 2.21, 2.41, 2.41, 2.41, 2.42], "N": [2.27]}, "next_atom_beyond_those_A": 3.09, "Voronoi_volume_A3": 12.8, "from_the_nearest_N_site_A": 1.55, "Bader_charge_e": -1.32}, "emptiest_N_site_before_it_was_emptied": {"neighbours_A": {"Ta": [2.23, 2.23, 2.23, 2.23, 2.23, 2.23]}, "next_atom_beyond_those_A": 2.88, "Voronoi_volume_A3": 10.8}, "nearest_atom_to_that_site_now_A": 1.56, "Cl_to_that_A": 1.56, "over_the_lowest_form_eV": {"r²SCAN": 4.23}}], "main_hops": [{"hop": 1, "between_forms": ["B", "D"], "atoms_that_move_A": [["Cl", 1.52]], "Cl_at_the_top": {"neighbours_A": {"Ta": [2.21, 2.21, 2.41, 2.41, 2.41, 2.42], "N": [2.27]}, "next_atom_beyond_those_A": 3.09, "Voronoi_volume_A3": 12.8, "Bader_charge_e": -1.32}, "top": "Its higher end, as no barrier was found between the two.", "top_over_its_two_ends_eV": {"r²SCAN": [3.93, 0.0]}, "top_over_the_lowest_form_eV": {"r²SCAN": 4.23}}, {"hop": 2, "between_forms": ["B", "C"], "atoms_that_move_A": [["N", 2.93]], "N_at_the_top": {"neighbours_A": {"Ta": [2.03, 2.03, 2.31, 2.31, 2.34, 2.34], "N": [2.22]}, "next_atom_beyond_those_A": 3.1, "Voronoi_volume_A3": 11.1, "Bader_charge_e": -1.73}, "top_over_its_two_ends_eV": {"r²SCAN": [3.95, 3.69]}, "top_over_the_lowest_form_eV": {"r²SCAN": 4.24}}], "lowest_route_in_any_direction": {"hops_in_a_repeat": 6, "repeat_A": 2.94, "highest_hop": 2, "migration_barrier_eV": {"r²SCAN": 4.24, "PBEsol": 3.74, "RPBE": 3.64}}}], "at_the_boundary": [{"defect": "Cl in place of N, with one N vacancy", "searched": {"PET-MAD": {"starts": 88, "forms": 114, "paths": 716}, "r²SCAN": {"forms": 30, "paths": 18, "further_tops_looked_at": 10}}, "forms": [{"form": "A", "Cl": {"height_A": 1.32, "neighbours_A": {"Ta": [2.34, 2.39, 2.39, 2.42, 2.42, 2.5], "N": [2.91, 2.91, 2.94, 2.94, 2.95, 3.06, 3.06]}, "next_atom_beyond_those_A": 3.64, "Voronoi_volume_A3": 13.3, "from_the_nearest_N_site_A": 0.12, "Bader_charge_e": -0.99}, "emptiest_N_site_before_it_was_emptied": {"height_A": 0.88, "neighbours_A": {"Ta": [2.06, 2.08, 2.13, 2.13, 2.31]}, "next_atom_beyond_those_A": 2.71, "Voronoi_volume_A3": 11.1}, "nearest_atom_to_that_site_now_A": 1.96, "Cl_to_that_A": 3.46, "over_the_lowest_form_eV": {"r²SCAN": 0.0}}, {"form": "B", "Cl": {"height_A": 1.29, "neighbours_A": {"Ta": [2.4, 2.4, 2.44, 2.46, 2.47, 2.5]}, "next_atom_beyond_those_A": 2.9, "Voronoi_volume_A3": 13.9, "from_the_nearest_N_site_A": 0.17, "Bader_charge_e": -0.99}, "emptiest_N_site_before_it_was_emptied": {"height_A": 1.44, "neighbours_A": {"Ta": [2.16, 2.2, 2.2, 2.27, 2.27, 2.48]}, "next_atom_beyond_those_A": 2.85, "Voronoi_volume_A3": 11.6}, "nearest_atom_to_that_site_now_A": 1.87, "Cl_to_that_A": 4.06, "over_the_lowest_form_eV": {"r²SCAN": 0.06}}, {"form": "C", "Cl": {"height_A": 1.28, "neighbours_A": {"Ta": [2.33, 2.36, 2.4, 2.41, 2.42, 2.42]}, "next_atom_beyond_those_A": 2.9, "Voronoi_volume_A3": 13.2, "from_the_nearest_N_site_A": 0.16, "Bader_charge_e": -1.08}, "emptiest_N_site_before_it_was_emptied": {"height_A": 0.88, "neighbours_A": {"Ta": [2.06, 2.08, 2.13, 2.13, 2.31]}, "next_atom_beyond_those_A": 2.71, "Voronoi_volume_A3": 11.1}, "nearest_atom_to_that_site_now_A": 2.04, "Cl_to_that_A": 2.85, "over_the_lowest_form_eV": {"r²SCAN": 0.12}}, {"form": "D", "Cl": {"height_A": 1.33, "neighbours_A": {"Ta": [2.33, 2.38, 2.39, 2.42, 2.43, 2.49]}, "next_atom_beyond_those_A": 2.91, "Voronoi_volume_A3": 13.3, "from_the_nearest_N_site_A": 0.11, "Bader_charge_e": -1.0}, "emptiest_N_site_before_it_was_emptied": {"height_A": 0.88, "neighbours_A": {"Ta": [2.06, 2.08, 2.13, 2.13, 2.31]}, "next_atom_beyond_those_A": 2.71, "Voronoi_volume_A3": 11.1}, "nearest_atom_to_that_site_now_A": 2.04, "Cl_to_that_A": 4.54, "over_the_lowest_form_eV": {"r²SCAN": 0.22}}, {"form": "E", "Cl": {"height_A": 1.36, "neighbours_A": {"Ta": [2.33, 2.38, 2.39, 2.42, 2.43, 2.52], "N": [2.92, 2.94, 2.97, 2.98, 2.99, 3.04]}, "next_atom_beyond_those_A": 3.55, "Voronoi_volume_A3": 13.6, "from_the_nearest_N_site_A": 0.1, "Bader_charge_e": -1.04}, "emptiest_N_site_before_it_was_emptied": {"height_A": 1.44, "neighbours_A": {"Ta": [2.16, 2.2, 2.2, 2.27, 2.27, 2.48]}, "next_atom_beyond_those_A": 2.85, "Voronoi_volume_A3": 11.6}, "nearest_atom_to_that_site_now_A": 2.09, "Cl_to_that_A": 2.91, "over_the_lowest_form_eV": {"r²SCAN": 0.31}}, {"form": "F", "Cl": {"height_A": 0.8, "neighbours_A": {"Ta": [2.23, 2.29, 2.3, 2.31, 2.42]}, "next_atom_beyond_those_A": 2.82, "Voronoi_volume_A3": 13.2, "from_the_nearest_N_site_A": 0.08, "Bader_charge_e": -1.05}, "emptiest_N_site_before_it_was_emptied": {"height_A": 1.44, "neighbours_A": {"Ta": [2.16, 2.2, 2.2, 2.27, 2.27, 2.48]}, "next_atom_beyond_those_A": 2.85, "Voronoi_volume_A3": 11.6}, "nearest_atom_to_that_site_now_A": 2.14, "Cl_to_that_A": 2.91, "over_the_lowest_form_eV": {"r²SCAN": 1.14}}, {"form": "G", "Cl": {"height_A": 0.71, "neighbours_A": {"Ta": [2.33, 2.33, 2.38, 2.39, 2.39, 2.42], "N": [2.57, 2.95, 2.95]}, "next_atom_beyond_those_A": 3.43, "Voronoi_volume_A3": 13.6, "from_the_nearest_N_site_A": 1.75, "Bader_charge_e": -1.28}, "emptiest_N_site_before_it_was_emptied": {"height_A": 1.44, "neighbours_A": {"Ta": [2.16, 2.2, 2.2, 2.27, 2.27, 2.48]}, "next_atom_beyond_those_A": 2.85, "Voronoi_volume_A3": 11.6}, "nearest_atom_to_that_site_now_A": 1.75, "Cl_to_that_A": 1.75, "over_the_lowest_form_eV": {"r²SCAN": 1.84}}, {"form": "H", "Cl": {"height_A": 1.35, "neighbours_A": {"Ta": [2.33, 2.38, 2.4, 2.41, 2.43, 2.52], "N": [2.9, 2.97, 2.98, 2.99, 3.01, 3.05]}, "next_atom_beyond_those_A": 3.54, "Voronoi_volume_A3": 13.7, "from_the_nearest_N_site_A": 0.11, "Bader_charge_e": -1.04}, "emptiest_N_site_before_it_was_emptied": {"height_A": 1.44, "neighbours_A": {"Ta": [2.16, 2.2, 2.2, 2.27, 2.27, 2.48]}, "next_atom_beyond_those_A": 2.85, "Voronoi_volume_A3": 11.6}, "nearest_atom_to_that_site_now_A": 2.17, "Cl_to_that_A": 2.88, "host_atoms_well_off_their_sites": 1, "over_the_lowest_form_eV": {"r²SCAN": 2.51}}, {"form": "I", "Cl": {"height_A": 0.8, "neighbours_A": {"Ta": [2.23, 2.28, 2.29, 2.31, 2.45]}, "next_atom_beyond_those_A": 2.85, "Voronoi_volume_A3": 13.9, "from_the_nearest_N_site_A": 0.11, "Bader_charge_e": -1.07}, "emptiest_N_site_before_it_was_emptied": {"height_A": 0.88, "neighbours_A": {"Ta": [2.06, 2.08, 2.13, 2.13, 2.31]}, "next_atom_beyond_those_A": 2.71, "Voronoi_volume_A3": 11.1}, "nearest_atom_to_that_site_now_A": 2.05, "Cl_to_that_A": 3.0, "host_atoms_well_off_their_sites": 1, "over_the_lowest_form_eV": {"r²SCAN": 3.49}}], "main_hops": [{"hop": 1, "between_forms": ["E", "G"], "atoms_that_move_A": [["Cl", 1.71]], "Cl_at_the_top": {"height_A": 0.96, "neighbours_A": {"Ta": [2.28, 2.32, 2.34, 2.35]}, "next_atom_beyond_those_A": 2.61, "Voronoi_volume_A3": 14.4, "Bader_charge_e": -1.17}, "top_over_its_two_ends_eV": {"r²SCAN": [2.37, 0.84]}, "top_over_the_lowest_form_eV": {"r²SCAN": 2.68}}, {"hop": 2, "between_forms": ["E", "H"], "atoms_that_move_A": [["N", 2.16]], "N_at_the_top": {"height_A": 0.45, "neighbours_A": {"Ta": [1.98, 2.01]}, "next_atom_beyond_those_A": 2.27, "Voronoi_volume_A3": 11.6, "Bader_charge_e": -1.62}, "top_over_its_two_ends_eV": {"r²SCAN": [2.89, 0.69]}, "top_over_the_lowest_form_eV": {"r²SCAN": 3.2}}, {"hop": 3, "between_forms": ["H", "D"], "atoms_that_move_A": [["N", 2.29]], "N_at_the_top": {"height_A": 0.63, "neighbours_A": {"Ta": [1.98, 2.04, 2.29, 2.42, 2.54, 2.56], "N": [2.37, 2.55]}, "next_atom_beyond_those_A": 3.13, "Voronoi_volume_A3": 11.7, "Bader_charge_e": -1.66}, "top_over_its_two_ends_eV": {"r²SCAN": [0.7, 2.99]}, "top_over_the_lowest_form_eV": {"r²SCAN": 3.22}}, {"hop": 4, "between_forms": ["F", "C"], "atoms_that_move_A": [["Cl", 2.77]], "Cl_at_the_top": {"height_A": 0.01, "neighbours_A": {"Ta": [2.12, 2.16, 2.35], "N": [2.57]}, "next_atom_beyond_those_A": 2.86, "Voronoi_volume_A3": 15.1, "Bader_charge_e": -1.03}, "top_over_its_two_ends_eV": {"r²SCAN": [3.22, 4.24]}, "top_over_the_lowest_form_eV": {"r²SCAN": 4.36}}, {"hop": 5, "between_forms": ["I", "F"], "atoms_that_move_A": [["N", 2.13]], "N_at_the_top": {"height_A": 0.08, "neighbours_A": {"Ta": [1.9, 2.01, 2.03]}, "next_atom_beyond_those_A": 2.49, "Voronoi_volume_A3": 13.2, "Bader_charge_e": -1.56}, "top_over_its_two_ends_eV": {"r²SCAN": [1.12, 3.46]}, "top_over_the_lowest_form_eV": {"r²SCAN": 4.6}}], "lowest_route_along_[1-210]": {"hops_in_a_repeat": 10, "repeat_A": {"[1-210]": 2.94, "[10-1-2]": 0.0}, "highest_hop": 3, "migration_barrier_eV": {"r²SCAN": 3.22, "PBEsol": 3.02, "RPBE": 2.81}}, "lowest_route_along_[10-1-2]": {"hops_in_a_repeat": 13, "repeat_A": {"[1-210]": 1.47, "[10-1-2]": 3.85}, "highest_hop": 5, "migration_barrier_eV": {"r²SCAN": 4.6, "PBEsol": 4.61, "RPBE": 4.13}}}], "result": {"in the perfect crystal": {"migration_barrier_eV": {"r²SCAN": 4.24, "PBEsol": 3.74, "RPBE": 3.64}}, "along [1-210]": {"migration_barrier_eV": {"r²SCAN": 3.22, "PBEsol": 3.02, "RPBE": 2.81}}, "along [10-1-2]": {"migration_barrier_eV": {"r²SCAN": 4.6, "PBEsol": 4.61, "RPBE": 4.13}}, "segregation_energy_eV_negative_if_bound": {"r²SCAN": -2.65, "PBEsol": -2.62, "RPBE": -2.46}, "easiest_top_over_the_lowest_state_in_the_perfect_crystal_eV": {"r²SCAN": 0.57, "PBEsol": 0.4, "RPBE": 0.34}, "easiest_direction_less_the_perfect_crystal_eV": {"r²SCAN": -1.02, "PBEsol": -0.72, "RPBE": -0.83}, "agreement": "The methods agree on the sign. In r²SCAN, PBEsol and RPBE the migration barrier is lower along the boundary. They span 0.30 eV, or 29% of the largest.", "with_the_segregation_energy_counted": {"about": "That difference plus the segregation energy is the change in the activation energy of the flux that this defect carries, while it's dilute and in equilibrium with the perfect crystal. A strongly bound one soon fills its sites, and then gains less. Another defect may carry more.", "easiest_direction_less_the_perfect_crystal_eV": {"r²SCAN": -3.67, "PBEsol": -3.34, "RPBE": -3.29}, "agreement": "The methods agree on the sign. In r²SCAN, PBEsol and RPBE that flux has a lower activation energy along the boundary. They span 0.38 eV, or 10% of the largest."}, "log10_rates": {"about": "The common logarithm of (kT/h) exp(−E/kT), per second, with that migration barrier as E. The prefactor is assumed, and entropies and correlation are left out, so it may be off by a few powers of ten. It's for a defect that is already there.", "at_100_C": {"easiest direction": {"r²SCAN": -30.6, "PBEsol": -27.9, "RPBE": -25.1, "spread": 5.5}, "perfect crystal": {"r²SCAN": -44.4, "PBEsol": -37.6, "RPBE": -36.3, "spread": 8.1}}, "at_400_C": {"easiest direction": {"r²SCAN": -11.0, "PBEsol": -9.5, "RPBE": -7.9, "spread": 3.1}, "perfect crystal": {"r²SCAN": -18.6, "PBEsol": -14.9, "RPBE": -14.1, "spread": 4.5}}}}, "structures": {"of": "Cl in place of N, with one N vacancy, at the boundary, relaxed in r²SCAN", "cell_A": [[5.873, 7.6913, 0.0], [-5.873, 7.6913, 0.0], [0.0, 0.0, 31.0727]], "boundary_at_z_A": 15.54, "symbols": "Ta Ta Ta Ta Ta Ta Ta Ta Ta Ta Ta Ta Ta Ta Ta Ta N N N N N N N N N N N N N N N N Ta Ta Ta Ta Ta Ta Ta Ta Ta Ta Ta Ta Ta Ta Ta Ta Ta Ta Ta Ta Ta Ta Ta Ta Ta Ta Ta Ta Ta Ta Ta Ta Ta Ta Ta Ta Ta Ta Ta Ta Ta Ta Ta Ta Ta Ta Ta Ta Ta Ta Ta Ta Ta Ta Ta Ta Ta Ta Ta Ta Ta Ta Ta Ta Ta Ta Ta Ta Ta Ta Ta Ta Ta Ta Ta Ta Ta Ta Ta Ta Ta Ta Ta Ta Ta Ta Ta Ta Ta Ta Ta Ta Ta Ta Ta Ta Ta Ta Ta Ta Ta Ta Ta Ta Ta Ta Ta Ta Ta Ta Ta Ta N N N N N N N N N N N N N N N N N N N N N N N N N N N N N N N N N N N N N N N N N N N N N N N N N N N N N N N N N N N N N N N N N N N N N N N N N N N N N N N N N N N N N N N N N N N N N N N N N N N N N N N N N N N N N N Cl", "lowest_form_A": [[2.2, 0.92, 1.12], [-0.73, 2.7, 30.06], [0.73, 4.76, 1.12], [-2.2, 6.55, 30.06], [-0.73, 8.61, 1.12], [-3.67, 10.39, 30.06], [3.67, 4.76, 1.12], [0.73, 6.55, 30.06], [2.2, 8.61, 1.12], [-0.73, 10.39, 30.06], [0.73, 12.45, 1.12], [-2.2, 14.24, 30.06], [5.14, 8.61, 1.12], [2.2, 10.39, 30.06], [3.67, 12.45, 1.12], [0.73, 14.24, 30.06], [-0.73, 3.06, 1.44], [2.2, 0.39, 30.19], [-2.2, 6.9, 1.44], [0.73, 4.24, 30.19], [-3.67, 10.75, 1.44], [-0.73, 8.08, 30.19], [0.73, 6.9, 1.44], [3.67, 4.24, 30.19], [-0.73, 10.75, 1.44], [2.2, 8.08, 30.19], [-2.2, 14.59, 1.44], [0.73, 11.93, 30.19], [2.2, 10.75, 1.44], [5.14, 8.08, 30.19], [0.73, 14.59, 1.44], [3.67, 11.93, 30.19], [0.73, 2.59, 3.02], [0.73, 0.43, 4.94], [-0.73, 2.11, 6.84], [0.74, 3.8, 8.75], [0.73, 1.63, 10.65], [-0.72, 3.33, 12.57], [2.2, 1.17, 14.38], [-0.72, 2.93, 16.64], [0.67, 1.26, 18.62], [0.74, 3.42, 20.49], [2.2, 1.73, 22.4], [0.73, 0.04, 24.3], [0.73, 2.21, 26.21], [2.2, 0.51, 28.12], [-0.73, 6.44, 3.02], [-0.73, 4.28, 4.94], [-2.2, 5.96, 6.84], [-0.73, 7.64, 8.75], [-0.73, 5.48, 10.65], [-2.2, 7.16, 12.55], [0.74, 4.99, 14.58], [-2.08, 6.66, 16.62], [-0.72, 5.09, 18.58], [-0.73, 7.25, 20.49], [0.74, 5.58, 22.4], [-0.73, 3.89, 24.3], [-0.73, 6.05, 26.21], [0.73, 4.36, 28.12], [-2.2, 10.28, 3.02], [-2.2, 8.12, 4.94], [-3.67, 9.8, 6.84], [-2.2, 11.49, 8.75], [-2.2, 9.32, 10.65], [-3.67, 11.0, 12.57], [-0.74, 8.83, 14.5], [-3.67, 10.79, 16.58], [-2.14, 8.96, 18.61], [-2.21, 11.11, 20.49], [-0.73, 9.42, 22.4], [-2.2, 7.74, 24.3], [-2.2, 9.9, 26.21], [-0.73, 8.2, 28.12], [2.2, 6.44, 3.02], [2.2, 4.28, 4.94], [0.74, 5.96, 6.84], [2.2, 7.64, 8.75], [2.2, 5.47, 10.67], [0.74, 7.16, 12.58], [3.66, 4.99, 14.58], [0.76, 6.8, 16.67], [2.2, 5.11, 18.58], [2.2, 7.26, 20.5], [3.67, 5.58, 22.4], [2.2, 3.89, 24.3], [2.2, 6.05, 26.21], [3.67, 4.36, 28.12], [0.73, 10.28, 3.02], [0.73, 8.12, 4.94], [-0.73, 9.8, 6.84], [0.73, 11.48, 8.75], [0.74, 9.32, 10.66], [-0.75, 11.02, 12.57], [2.2, 8.83, 14.51], [-0.75, 10.63, 16.64], [0.74, 8.95, 18.57], [0.74, 11.11, 20.49], [2.2, 9.42, 22.4], [0.73, 7.74, 24.3], [0.73, 9.9, 26.21], [2.2, 8.2, 28.12], [-0.73, 14.13, 3.02], [-0.73, 11.97, 4.94], [-2.2, 13.65, 6.84], [-0.74, 15.33, 8.75], [-0.74, 13.17, 10.65], [-2.21, 14.85, 12.58], [0.74, 12.67, 14.48], [-2.23, 14.49, 16.67], [-0.75, 12.78, 18.58], [-0.74, 14.94, 20.5], [0.74, 13.27, 22.39], [-0.73, 11.58, 24.3], [-0.73, 13.74, 26.21], [0.73, 12.05, 28.12], [3.67, 10.28, 3.02], [3.67, 8.12, 4.94], [2.2, 9.8, 6.84], [3.67, 11.48, 8.75], [3.67, 9.32, 10.66], [2.2, 11.01, 12.56], [5.14, 8.83, 14.5], [2.2, 10.61, 16.64], [3.66, 8.95, 18.57], [3.67, 11.11, 20.49], [5.14, 9.42, 22.4], [3.67, 7.74, 24.3], [3.67, 9.9, 26.21], [5.14, 8.2, 28.12], [2.2, 14.13, 3.02], [2.2, 11.97, 4.94], [0.73, 13.65, 6.84], [2.2, 15.33, 8.74], [2.2, 13.16, 10.64], [0.73, 14.85, 12.55], [3.66, 12.67, 14.48], [0.61, 14.35, 16.62], [2.2, 12.79, 18.56], [2.2, 14.95, 20.48], [3.67, 13.27, 22.39], [2.2, 11.58, 24.3], [2.2, 13.74, 26.21], [3.67, 12.05, 28.12], [2.2, 0.95, 3.36], [0.73, 2.64, 5.25], [0.73, 0.47, 7.16], [-0.74, 2.15, 9.07], [2.2, -0.01, 10.96], [0.72, 1.67, 12.87], [-0.76, 3.46, 14.64], [-0.74, 2.9, 18.92], [0.73, 1.2, 20.81], [0.74, 3.37, 22.71], [2.2, 1.69, 24.62], [-0.73, 3.84, 26.52], [0.73, 2.16, 28.45], [0.73, 4.79, 3.36], [-0.73, 6.48, 5.25], [-0.73, 4.32, 7.16], [-2.2, 6.0, 9.06], [0.73, 3.84, 10.98], [-0.74, 5.52, 12.88], [-2.19, 7.29, 14.64], [0.74, 4.66, 16.94], [-2.19, 6.74, 18.9], [-0.73, 5.05, 20.81], [-0.73, 7.22, 22.71], [0.73, 5.53, 24.62], [-2.2, 7.69, 26.52], [-0.73, 6.01, 28.45], [-0.73, 8.64, 3.36], [-2.2, 10.33, 5.25], [-2.2, 8.16, 7.16], [-3.67, 9.85, 9.07], [-0.73, 7.68, 10.98], [-2.19, 9.36, 12.87], [-0.74, 8.48, 17.0], [-3.67, 10.6, 18.89], [-2.2, 8.9, 20.81], [-2.2, 11.06, 22.71], [-0.73, 9.38, 24.62], [-3.67, 11.54, 26.52], [-2.2, 9.85, 28.45], [3.67, 4.79, 3.36], [2.2, 6.48, 5.25], [2.2, 4.32, 7.16], [0.74, 6.0, 9.07], [3.67, 3.84, 10.98], [2.2, 5.5, 12.95], [0.73, 7.29, 14.65], [3.66, 4.66, 16.94], [0.74, 6.74, 18.92], [2.2, 5.06, 20.81], [2.2, 7.22, 22.72], [3.67, 5.53, 24.62], [0.73, 7.69, 26.52], [2.2, 6.01, 28.45], [2.2, 8.64, 3.36], [0.73, 10.33, 5.25], [0.74, 8.16, 7.16], [-0.73, 9.84, 9.07], [2.2, 7.68, 10.98], [0.73, 9.36, 12.9], [-0.71, 11.15, 14.64], [2.2, 8.49, 16.99], [-0.73, 10.59, 18.92], [0.74, 8.9, 20.81], [0.73, 11.06, 22.71], [2.2, 9.38, 24.62], [-0.73, 11.54, 26.52], [0.73, 9.85, 28.45], [0.73, 12.48, 3.36], [-0.73, 14.17, 5.25], [-0.74, 12.01, 7.16], [-2.21, 13.69, 9.07], [0.73, 11.52, 10.98], [-0.73, 13.21, 12.88], [-2.2, 14.98, 14.66], [0.72, 12.28, 17.01], [-2.21, 14.44, 18.92], [-0.74, 12.74, 20.81], [-0.74, 14.91, 22.71], [0.73, 13.22, 24.62], [-2.2, 15.38, 26.52], [-0.73, 13.7, 28.45], [5.14, 8.64, 3.36], [3.67, 10.33, 5.25], [3.67, 8.16, 7.16], [2.2, 9.84, 9.07], [5.14, 7.68, 10.98], [3.67, 9.36, 12.9], [2.2, 11.14, 14.64], [5.14, 8.48, 17.0], [2.2, 10.59, 18.91], [3.67, 8.9, 20.81], [3.67, 11.06, 22.71], [5.14, 9.38, 24.62], [2.2, 11.54, 26.52], [3.67, 9.85, 28.45], [3.67, 12.48, 3.36], [2.2, 14.17, 5.25], [2.2, 12.01, 7.16], [0.73, 13.69, 9.06], [3.67, 11.52, 10.97], [2.2, 13.21, 12.88], [0.72, 14.98, 14.64], [3.69, 12.28, 17.01], [0.72, 14.43, 18.9], [2.2, 12.75, 20.79], [2.2, 14.91, 22.7], [3.67, 13.22, 24.62], [0.73, 15.38, 26.52], [2.2, 13.7, 28.45], [2.2, 0.78, 16.85]], "top_of_the_easiest_route_A": [[2.2, 0.92, 1.12], [-0.73, 2.7, 30.06], [0.73, 4.76, 1.12], [-2.2, 6.55, 30.06], [-0.73, 8.61, 1.12], [-3.67, 10.39, 30.06], [3.67, 4.76, 1.12], [0.73, 6.55, 30.06], [2.2, 8.61, 1.12], [-0.73, 10.39, 30.06], [0.73, 12.45, 1.12], [-2.2, 14.24, 30.06], [5.14, 8.61, 1.12], [2.2, 10.39, 30.06], [3.67, 12.45, 1.12], [0.73, 14.24, 30.06], [-0.73, 3.06, 1.44], [2.2, 0.39, 30.19], [-2.2, 6.9, 1.44], [0.73, 4.24, 30.19], [-3.67, 10.75, 1.44], [-0.73, 8.08, 30.19], [0.73, 6.9, 1.44], [3.67, 4.24, 30.19], [-0.73, 10.75, 1.44], [2.2, 8.08, 30.19], [-2.2, 14.59, 1.44], [0.73, 11.93, 30.19], [2.2, 10.75, 1.44], [5.14, 8.08, 30.19], [0.73, 14.59, 1.44], [3.67, 11.93, 30.19], [0.73, 2.59, 3.01], [0.73, 0.42, 4.93], [-0.75, 2.1, 6.84], [0.72, 3.78, 8.74], [0.71, 1.61, 10.65], [-0.76, 3.3, 12.56], [2.2, 1.14, 14.39], [-0.69, 2.94, 16.65], [0.71, 1.28, 18.63], [0.76, 3.44, 20.5], [2.22, 1.75, 22.4], [0.75, 0.06, 24.3], [0.74, 2.22, 26.21], [2.21, 0.52, 28.12], [-0.74, 6.43, 3.01], [-0.74, 4.27, 4.93], [-2.22, 5.94, 6.84], [-0.75, 7.62, 8.74], [-0.76, 5.45, 10.64], [-2.23, 7.12, 12.53], [0.7, 4.98, 14.51], [-2.08, 6.63, 16.61], [-0.7, 5.12, 18.57], [-0.71, 7.28, 20.48], [0.75, 5.59, 22.4], [-0.72, 3.91, 24.31], [-0.72, 6.06, 26.21], [0.74, 4.36, 28.12], [-2.21, 10.28, 3.01], [-2.21, 8.11, 4.93], [-3.68, 9.79, 6.84], [-2.22, 11.47, 8.74], [-2.22, 9.3, 10.64], [-3.68, 11.02, 12.55], [-0.75, 8.76, 14.43], [-3.63, 10.8, 16.61], [-2.12, 8.98, 18.63], [-2.19, 11.14, 20.49], [-0.71, 9.44, 22.4], [-2.19, 7.75, 24.3], [-2.19, 9.91, 26.21], [-0.73, 8.21, 28.12], [2.2, 6.43, 3.01], [2.19, 4.27, 4.93], [0.72, 5.95, 6.84], [2.19, 7.62, 8.74], [2.19, 5.46, 10.64], [0.72, 7.12, 12.52], [3.69, 4.97, 14.56], [0.75, 6.91, 16.6], [2.21, 5.15, 18.58], [2.21, 7.28, 20.5], [3.68, 5.59, 22.4], [2.22, 3.9, 24.31], [2.21, 6.06, 26.21], [3.68, 4.36, 28.12], [0.73, 10.28, 3.01], [0.73, 8.11, 4.93], [-0.75, 9.79, 6.84], [0.72, 11.47, 8.74], [0.71, 9.3, 10.64], [-0.76, 10.97, 12.57], [2.16, 8.78, 14.51], [-0.72, 10.76, 16.64], [0.76, 8.98, 18.53], [0.76, 11.12, 20.49], [2.22, 9.44, 22.4], [0.75, 7.75, 24.3], [0.74, 9.91, 26.21], [2.21, 8.21, 28.12], [-0.74, 14.12, 3.01], [-0.74, 11.96, 4.93], [-2.21, 13.64, 6.84], [-0.75, 15.32, 8.74], [-0.75, 13.14, 10.66], [-2.22, 14.83, 12.57], [0.69, 12.65, 14.55], [-2.2, 14.51, 16.68], [-0.73, 12.82, 18.6], [-0.72, 14.97, 20.51], [0.75, 13.28, 22.4], [-0.72, 11.6, 24.3], [-0.72, 13.75, 26.21], [0.74, 12.06, 28.12], [3.67, 10.28, 3.01], [3.66, 8.11, 4.93], [2.19, 9.79, 6.84], [3.65, 11.47, 8.74], [3.65, 9.3, 10.65], [2.16, 10.98, 12.57], [5.11, 8.81, 14.5], [2.26, 10.61, 16.67], [3.72, 8.97, 18.61], [3.69, 11.13, 20.5], [5.16, 9.44, 22.41], [3.68, 7.75, 24.31], [3.68, 9.91, 26.21], [5.14, 8.21, 28.12], [2.2, 14.12, 3.01], [2.19, 11.96, 4.93], [0.72, 13.64, 6.84], [2.18, 15.31, 8.74], [2.18, 13.14, 10.65], [0.71, 14.83, 12.56], [3.63, 12.64, 14.48], [0.63, 14.39, 16.64], [2.22, 12.8, 18.57], [2.22, 14.97, 20.48], [3.69, 13.28, 22.4], [2.22, 11.6, 24.3], [2.21, 13.75, 26.21], [3.68, 12.06, 28.12], [2.2, 0.94, 3.36], [0.73, 2.63, 5.25], [0.72, 0.46, 7.16], [-0.75, 2.13, 9.06], [2.18, -0.03, 10.96], [0.7, 1.66, 12.88], [-0.76, 3.42, 14.64], [-0.7, 2.92, 18.93], [0.75, 1.23, 20.82], [0.75, 3.39, 22.72], [2.22, 1.7, 24.62], [-0.73, 3.85, 26.53], [0.74, 2.16, 28.45], [0.73, 4.79, 3.36], [-0.74, 6.47, 5.25], [-0.75, 4.3, 7.16], [-2.22, 5.98, 9.06], [0.71, 3.82, 10.96], [-0.76, 5.48, 12.87], [-2.23, 7.26, 14.62], [0.75, 4.66, 16.96], [-2.17, 6.75, 18.89], [-0.71, 5.08, 20.8], [-0.72, 7.24, 22.71], [0.75, 5.54, 24.62], [-2.19, 7.7, 26.53], [-0.73, 6.01, 28.45], [-0.74, 8.63, 3.36], [-2.21, 10.32, 5.25], [-2.22, 8.15, 7.16], [-3.69, 9.83, 9.06], [-0.76, 7.66, 10.95], [-2.23, 9.35, 12.85], [-3.7, 11.16, 14.62], [-3.65, 10.64, 18.92], [-2.18, 8.92, 20.82], [-2.19, 11.08, 22.72], [-0.72, 9.39, 24.62], [-3.66, 11.54, 26.53], [-2.2, 9.86, 28.45], [3.67, 4.79, 3.36], [2.19, 6.47, 5.25], [2.19, 4.3, 7.16], [0.72, 5.98, 9.06], [3.66, 3.82, 10.97], [2.18, 5.5, 12.87], [0.76, 7.18, 14.58], [3.66, 4.72, 16.96], [0.76, 6.79, 18.91], [2.22, 5.08, 20.81], [2.22, 7.23, 22.72], [3.68, 5.54, 24.62], [0.74, 7.7, 26.53], [2.21, 6.01, 28.45], [2.2, 8.63, 3.36], [0.73, 10.32, 5.25], [0.72, 8.15, 7.16], [-0.75, 9.83, 9.06], [2.19, 7.66, 10.97], [0.7, 9.33, 12.88], [0.26, 9.1, 16.16], [2.35, 8.49, 17.1], [-0.7, 10.64, 18.89], [0.76, 8.92, 20.8], [0.75, 11.08, 22.71], [2.22, 9.39, 24.62], [-0.73, 11.54, 26.53], [0.74, 9.86, 28.45], [0.73, 12.48, 3.36], [-0.74, 14.16, 5.25], [-0.75, 12.0, 7.16], [-2.22, 13.67, 9.06], [0.71, 11.5, 10.97], [-0.76, 13.18, 12.92], [-2.23, 14.96, 14.65], [0.74, 12.33, 16.99], [-2.18, 14.46, 18.94], [-0.72, 12.77, 20.82], [-0.72, 14.92, 22.72], [0.75, 13.24, 24.62], [-2.19, 15.39, 26.53], [-0.73, 13.7, 28.45], [5.13, 8.63, 3.36], [3.66, 10.32, 5.25], [3.66, 8.15, 7.16], [2.19, 9.82, 9.06], [5.12, 7.66, 10.97], [3.64, 9.33, 12.91], [2.16, 11.09, 14.66], [5.17, 8.49, 17.02], [2.23, 10.62, 18.92], [3.69, 8.92, 20.82], [3.69, 11.08, 22.72], [5.15, 9.39, 24.62], [2.21, 11.54, 26.53], [3.68, 9.86, 28.45], [3.67, 12.48, 3.36], [2.19, 14.16, 5.25], [2.19, 11.99, 7.16], [0.71, 13.67, 9.06], [3.64, 11.5, 10.97], [2.17, 13.18, 12.88], [0.72, 14.98, 14.64], [3.7, 12.25, 17.01], [0.75, 14.45, 18.91], [2.22, 12.76, 20.8], [2.22, 14.92, 22.71], [3.68, 13.24, 24.62], [0.74, 15.39, 26.53], [2.21, 13.7, 28.45], [2.27, 0.78, 16.87]]}, "notes_on_the_results": {"doubts": ["For Cl in place of N, with one N vacancy, in the perfect crystal: the final single point at its lowest form is magnetic, which lowers it by 0.13 eV in r²SCAN, and it wasn't relaxed in that state."]}, "run_times": ["search for forms and paths on the learned potential PET-MAD (255 atoms): 14,634 s on 16 vCPUs (AMD EPYC).", "r²SCAN relaxations of forms, paths and saddles in the DFT code, 19 runs (255 atoms): 26 to 243 s each on one H100.", "force constants on the learned potential PET-MAD, from which DFT's optimiser starts, 18 runs (255 atoms): 67 to 425 s each on 8 vCPUs (AMD EPYC, Intel Xeon).", "search for forms and paths on the learned potential PET-MAD, 12 runs (127 to 255 atoms): 3 to 3,499 s each on 8 vCPUs (AMD EPYC, Intel Xeon).", "r²SCAN single point, with a search for lower electronic states, in the DFT code, 19 runs (127 to 255 atoms): 55 to 121 s each on one H100.", "PBEsol stresses of the perfect crystal, for its lattice, in the DFT code (2 atoms): 7 s on 16 vCPUs (AMD EPYC).", "PBEsol single point, with a search for lower electronic states, in the DFT code, 7 runs (127 to 255 atoms): 27 to 63 s each on one H100.", "RPBE stresses of the perfect crystal, for its lattice, in the DFT code (2 atoms): 10 s on 16 vCPUs (AMD EPYC).", "RPBE single point, with a search for lower electronic states, in the DFT code, 7 runs (127 to 255 atoms): 26 to 57 s each on one H100.", "r²SCAN single point, with a search for lower electronic states, in the DFT code (256 atoms): 68 s on one H200.", "PBEsol single point, with a search for lower electronic states, in the DFT code (256 atoms): 47 s on one H200.", "RPBE single point, with a search for lower electronic states, in the DFT code (256 atoms): 43 s on one H200.", "r²SCAN relaxations of forms, paths and saddles in the DFT code, 11 runs (127 atoms): 400 to 5,904 s each on 8 vCPUs (AMD EPYC 9755).", "r²SCAN single point, with a search for lower electronic states, in the DFT code (128 atoms): 491 s on 16 vCPUs (AMD EPYC).", "PBEsol single point, with a search for lower electronic states, in the DFT code (128 atoms): 308 s on 16 vCPUs (AMD EPYC).", "RPBE single point, with a search for lower electronic states, in the DFT code (128 atoms): 261 s on 16 vCPUs (AMD EPYC)."]}